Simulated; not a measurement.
{"formula": "WMo3", "space_group": "R-3m", "property": "vacancy", "of": {"defect": "Mo vacancy", "charge": 0}, "method": {"name": "r²SCAN supercell, relaxed in a fixed cell", "program": "dft", "known_error": "In 25 pure metals the vacancy's energy was 0.3 eV from the measured one on average and up to 1.1 eV off; no alloy or metallic compound was checked, and of magnetic compounds only two oxides, whose O vacancies were 0.3 and 0.9 eV too high."}, "notes": ["It is in a supercell of 48 atoms that repeats every 9.3 Å.", "The values leave out spin–orbit coupling."], "caution": "Some of these results are doubtful; see the notes after them.", "structure": {"cell": {"a": 8.925, "c": 2.734}, "sites": [["W", "3a", 0, 0, 0], ["Mo", "9e", 0.5, 0, 0]], "relaxed_in": "r²SCAN", "starting_structure": "a calculated one from the Alexandria database"}, "values": {"formation_energy_with_its_atom_put_in_its_element_eV": 3.28, "the_same_with_no_atom_moved_eV": 3.36, "element_as": "bcc Mo (space group Im-3m)", "change_of_net_moment_muB": 0.0}, "ground_state": {"method": "r²SCAN", "program": "dft", "energy_above_hull_meV_per_atom": 4, "magnetic_order": "none"}, "notes_on_the_results": {"notes": ["The energy with no atom moved is rough, since it adds the gain by relaxing as found on the relaxation's coarser k-points.", "Relaxing moves the nearest atoms: 4 W by 0.02 Å inwards; 10 Mo by 0.02 Å inwards on average.", "The final run's finer k-points raised the vacancy's energy by 0.08 eV, which is included. A learned potential (PET-OMat) gave DFT its first guess, and found no other low minimum by pushing the atoms around this vacancy.", "The crystal lies above a mixture that has elemental Mo, so Mo's chemical potential in it may be above the element's, which would raise the energy by as much."]}, "run_times": {"this_property": ["The learned potential PET-OMat, relaxations of a supercell with a vacancy (47 atoms, 1 defect position): 21 s on 16 vCPUs (Intel Xeon).", "r²SCAN relaxation in a fixed cell, 2 runs (3×3×3 k-mesh, 4 steps): 40 s (48 atoms) and 69 s (47 atoms) on 16 vCPUs (Intel Xeon).", "r²SCAN single point, 5 runs: from 40 s (4 atoms, 2,520 k-points) to 4.5 min (47 atoms, 210 k-points) on 16 vCPUs (Intel Xeon), summing to 8.3 min.", "r²SCAN single point (4 atoms, 324 k-points): 13 s on 4 vCPUs (Intel Xeon).", "Together these used 2.8 vCPU-hours.", "Its runs, timed or not, include those on the perfect crystal, but not any shared ones behind its element's energy."]}}